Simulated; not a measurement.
{"formula": "ScZrC", "space_group": "C2/m", "property": "orbital make-up of the electronic states", "method": {"name": "r²SCAN, with Löwdin's projections of the states", "program": "our DFT code", "known_error": "In our tests on 61 crystals, our DFT code and VASP agreed within 0.05 eV on a centre and 1 point on a share nine times in ten, but another choice of orbitals often changes a share by 10 to 60% of itself, and typically moves a centre by 0.1 eV, or by 0.3 for an early metal's d and 0.7 for a metal's p."}, "notes": ["Our DFT code projects the states on free atoms' orbitals, made orthogonal by Löwdin's method, and our own script averages over energy, so counts and shares are approximate.", "A shell's centre is the mean energy of the middle 80% of its filled states, over all its element's atoms, and its marks are the means around their 10% and 90% points. Its count includes its share of the bonds, so a formally empty shell has one too.", "Energies are from the Fermi level, and states are counted down to −17 eV. A shell may have gaps between its marks, so its centre is a mean and needn't be a level. Weight in a distant band can pull a mark far out, and the centre too.", "Densities of states are of both spins, and are converged to about 5%, except beside narrow peaks and in dips. Those at the Fermi level are averaged over about 0.1 eV, so beside a steep edge they take in its tail.", "The rest of the states lies in shells that aren't named, such as most elements' outer s, or in no orbital, as between the atoms. Most metals' empty p shells aren't projected on, so their neighbours' counts and shares take in part of that weight.", "The d shell of Sc is wide enough to take in part of the neighbours' states, so its weight in the filled states and at the Fermi level can be too high."], "structure": {"cell": {"a": 11.074, "b": 3.329, "c": 5.769, "beta": 100.45}, "sites": [["Sc", "4i", 0.1158, 0, 0.3762], ["Zr", "4i", 0.3868, 0, 0.1304], ["C", "2a", 0, 0, 0], ["C", "2d", 0, 0.5, 0.5]], "relaxed_in": "r²SCAN", "starting_structure": "a calculated one from the Alexandria database"}, "values": {"filled_shells": {"Sc 3d": {"electrons_per_atom": 1.7, "centre_eV": -1.75, "lower_mark_eV": null, "upper_mark_eV": -0.3}, "Zr 4d": {"electrons_per_atom": 2.9, "centre_eV": -2.03, "lower_mark_eV": null, "upper_mark_eV": -0.3}, "C 2p": {"electrons_per_atom": 3.4, "centre_eV": -2.78, "lower_mark_eV": -4.0, "upper_mark_eV": -1.6}}, "states_at_the_fermi_level_per_eV_per_atom": 0.64, "mean_states_per_eV_per_atom_in_ranges_from_the_fermi_level": {"−1.5 to 0 eV": 0.66, "−0.3 to 0 eV": 0.64, "0 to 0.3 eV": 0.53, "0 to 1.5 eV": 0.62}, "shares_at_the_fermi_level_percent": {"Zr 4d": 51, "Sc 3d": 37, "C 2p": 4, "the rest": 8}, "states_at_the_fermi_level_per_eV_per_atom_of_its_element": {"Sc 3d": 0.71, "Zr 4d": 0.99, "C 2p": 0.082}}, "ground_state": {"method": "r²SCAN", "program": "our DFT code", "energy_above_hull_meV_per_atom": 50, "magnetic_order": "none"}, "repeats": [{"of": "the analysis of the shells", "report": ["Where the record gives no value, any figure that this repeat has for it isn't a value either.", "Our own script projected VASP's r²SCAN states of our DFT code's structure on free atoms' orbitals, made orthogonal by Löwdin's method, so counts and shares are approximate.", "Filled states per atom, of the shells that this analysis covers, with their centre, and in brackets their mean energies around the 10% and the 90% mark: Sc 3d, 1.7 electrons at −1.75 eV (−6.24 to −0.25); Zr 4d, 2.9 electrons at −2.03 eV (−6.41 to −0.28); C 2p, 3.4 electrons at −2.77 eV (−3.97 to −1.59).", "Energies are from the Fermi level, and states are counted down to −17 eV. A shell may have gaps between its marks, and a little weight in a distant band can pull either one far out. The d shell of Sc is wide enough to take in part of its neighbours' states, so its count can be too high."]}, {"of": "the analysis of the Fermi level", "report": ["Where the record gives no value, any figure that this repeat has for it isn't a value either.", "Our own script projected VASP's r²SCAN states of our DFT code's structure on free atoms' orbitals, made orthogonal by Löwdin's method, so counts and shares are approximate.", "States at the Fermi level, per eV and per atom of each element: Sc 3d 0.710, Zr 4d 0.991 and C 2p 0.082. So the states there are 37% Sc 3d, 51% Zr 4d, 4% C 2p and 8% in other orbitals. The d shell of Sc is wide enough to take in part of its neighbours' states, so its share can be too high.", "All the states, of both spins, per eV and atom: 0.643 at the Fermi level. Below it they average 0.623 over 0.3 eV and 0.658 over 1.5 eV, and above it 0.534 and 0.617.", "Within 1.5 eV of the Fermi level, and averaged over about 0.1 eV, that density is highest (1.13) at −0.40 eV, and stays above half of that from −1.13 to +0.13 eV. It is lowest (0.12) at the lower end of that range."]}], "notes_on_the_results": {"notes": ["Part of Sc 3d lies far down, among the s bands, which pull its lower mark down to −6.2 eV, so that isn't given as a value.", "Part of Zr 4d lies far down, among the s bands, which pull its lower mark down to −6.4 eV, so that isn't given as a value.", "Within 1.5 eV of the Fermi level the density of states, per eV and atom and averaged over about 0.1 eV, is highest (1.13) at −0.40 eV. It stays above half of that from −1.13 to +0.13 eV. Within 1.5 eV of the Fermi level it is lowest (0.12) at the lower end of that range."]}, "run_times": {"this_property": ["Our DFT code, r²SCAN single point with density of states (6 atoms, 726 k-points, 5,292-point k-mesh for the density of states): 31 s on 16 vCPUs (AMD EPYC)."]}}